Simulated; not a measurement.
{"material": "amorphous Bi₅₃Ti₃₀Si₁₇ oxide", "family": "optical oxide films and glasses", "design": {"base": "Bi", "second": "Ti", "second_percent": 30, "third": "Si", "third_percent": 17, "fourth": null, "fourth_percent": 0}, "nominal_atomic_percent": {"Bi": 19.38, "O": 63.44, "Si": 6.22, "Ti": 10.97}, "method": "One cell of this glass, which learned potentials quenched from the melt and DFT then relaxed. One cell's values scatter about the glass's. Springs kept the hot anions from pairing. So fast a quench leaves more disorder than a real glass has, and the composition may really crystallise or unmix. VASP then calculated the cells in r²SCAN+rVV10 at one k-point, without spin. A cell counts as relaxed if no force is over 0.15 eV/Å. A learned potential proposes how the ions follow a strain or a field, and directions in which it slides are pinned. That can leave one cell's modulus a fifth too high. The moduli are Voigt's averages, an upper bound. Neighbours are counted within 1.32 times the cation's usual distance to its three nearest anions, and their means are over the cations. The mean bond length averages each kind of bond's median. The formation energy is from the elements' crystals and molecules, whose runs had their own cutoff and k-meshes, with no correction. The electrons' responses are plain r²SCAN's. ε∞ and the Born charges are from our DFT code, by perturbation theory on a 3×3×3 mesh, and the ions' part of κ from its r²SCAN+rVV10 forces at one k-point. For the charges and the ions' part, our DFT code first relaxed each cell's atoms and volume again, in r²SCAN+rVV10. ε∞, the other values and any relaxed structure shown are of the cells as VASP had relaxed them. The spectrum is VASP's, of independent electrons on a 2×2×2 mesh, with the empty bands raised by HSE06's shift. Tauc's line is fitted where α is 30,000 to 200,000 per cm, and no gap is given where it ends well below the cells' lowest transitions. The index is at 633 nm, from our DFT code's ε∞, with that spectrum's dispersion.", "check_against_measurements": {"summary": "Against measurements on dense films and bulk glasses of oxides and oxynitrides, this method's mean error, and its root-mean-square error in a change, were: density 1% low and 5% (45 cases); Young's modulus 18% low and 21% (29 cases); index 1% high and 3% (34 cases); dielectric constant κ 3% low and 37% (76 cases); Tauc gap 13% low and 23% (31 cases, and 1 with no value). Over amorphous materials of all sorts, they were 1% high and 2% for 50 bond lengths, and 1% high and 13% for 53 coordination numbers. No formation energy or thermal conductivity was compared. Those cases had ε∞, the Born charges and the forces from VASP, so the index and κ with our DFT code's haven't been compared with measurements.", "properties": {"density": {"bar": "met", "least_change_taken_as_resolved": "12%"}, "Young's modulus": {"bar": "missed, with an error in a change of 21% (23% among films), against a bar of 11% and 64% for predicting no change", "least_change_taken_as_resolved": "26%"}, "refractive index": {"bar": "missed, with an error in a change of 4.1% among films, against a bar of 3.5% and 19% for predicting no change", "least_change_taken_as_resolved": "7%"}, "dielectric constant κ": {"bar": "missed, with an error in a change of 37% (45% among films), against a bar of 15% and 90% for predicting no change", "least_change_taken_as_resolved": "57%"}, "Tauc gap": {"bar": "missed, with an error in a change of 23%, against a bar of 9% and 39% for predicting no change", "least_change_taken_as_resolved": "26%"}, "mean bond length": {"bar": "missed, with an error in a change of 2.7% among films, against a bar of 2% and 22% for predicting no change", "least_change_taken_as_resolved": "4%"}, "mean coordination number": {"bar": "missed, with an error in a change of 13% (15% among films), against a bar of 10% and 69% for predicting no change", "least_change_taken_as_resolved": "17%"}}}, "atoms_in_the_cell": {"Bi": 20, "O": 64, "Si": 6, "Ti": 11}, "density_g_per_cm3": 6.618, "youngs_modulus_gpa": 68.757, "mean_coordination": 5.108, "mean_bond_length_angstrom": 2.111, "formation_energy_ev_per_atom": -2.281, "static_dielectric_constant": 22.1, "refractive_index": 2.242, "tauc_gap_ev": 3.725, "bulk_modulus_gpa": 49.907, "shear_modulus_gpa": 27.062, "electronic_dielectric_constant": 4.754, "hse06_gap_between_levels_at_gamma_ev": 3.746, "failures": [], "structure_from_the_learned_potential": {"cubic_cell_side_angstrom": 11.466, "positions_angstrom": {"Bi": [[10.745, 1.239, 4.345], [3.526, 7.179, 7.052], [0.556, 6.511, 3.719], [6.289, 9.374, 9.542], [0.324, 9.714, 6.608], [4.916, 5.637, 10.393], [1.183, 10.767, 1.425], [4.684, 11.07, 0.816], [9.631, 9.973, 9.627], [6.589, 2.38, 4.14], [8.811, 6.734, 7.478], [8.107, 11.056, 6.117], [6.853, 1.487, 8.84], [11.199, 1.409, 7.995], [2.229, 3.544, 9.298], [7.943, 0.09, 1.803], [0.241, 4.478, 6.224], [1.126, 6.151, 0.52], [9.117, 3.771, 10.46], [8.173, 7.293, 2.115]], "O": [[7.029, 3.292, 10.77], [8.76, 6.072, 9.477], [4.407, 8.615, 4.955], [0.275, 6.088, 10.086], [2.509, 9.877, 6.059], [2.264, 5.172, 5.117], [1.959, 11.075, 3.784], [1.008, 1.542, 1.841], [10.228, 9.898, 4.835], [4.8, 3.419, 0.754], [6.294, 10.894, 7.497], [9.586, 2.059, 0.396], [3.708, 0.302, 7.197], [5.323, 6.073, 7.142], [9.998, 10.701, 7.661], [3.579, 6.904, 9.262], [1.415, 2.748, 7.528], [5.951, 1.125, 0.026], [7.392, 1.614, 6.582], [8.621, 8.108, 0.131], [8.468, 9.536, 2.822], [10.784, 10.522, 2.321], [4.683, 3.723, 5.997], [4.591, 8.902, 7.659], [10.393, 7.874, 2.902], [10.968, 6.411, 5.451], [6.884, 4.036, 7.541], [0.371, 3.781, 1.059], [0.111, 3.187, 3.728], [6.541, 7.206, 10.234], [8.777, 2.434, 8.712], [6.119, 8.115, 2.695], [5.359, 5.987, 1.309], [1.142, 11.092, 8.428], [4.304, 11.133, 4.767], [2.468, 3.798, 2.691], [4.139, 8.0, 0.01], [1.405, 8.329, 4.144], [10.04, 2.199, 6.113], [2.893, 1.562, 9.793], [6.541, 9.821, 5.229], [4.449, 4.042, 8.615], [1.512, 8.17, 8.718], [8.13, 5.674, 0.446], [3.875, 9.337, 2.566], [4.82, 4.235, 3.442], [8.215, 8.691, 8.724], [7.041, 2.453, 1.961], [2.929, 5.171, 0.066], [0.112, 2.733, 10.008], [6.238, 9.892, 0.256], [5.976, 11.155, 2.622], [0.14, 0.147, 11.263], [3.408, 10.199, 10.007], [7.986, 3.739, 4.933], [2.75, 2.161, 4.865], [7.909, 11.214, 9.726], [1.193, 5.706, 7.736], [8.277, 0.862, 3.864], [0.67, 0.427, 5.964], [10.647, 7.556, 8.072], [1.528, 8.342, 0.017], [9.629, 4.677, 7.242], [3.141, 6.524, 2.366]], "Si": [[0.528, 6.856, 8.678], [1.036, 3.112, 2.389], [5.331, 4.45, 7.293], [10.05, 9.432, 3.299], [8.044, 6.809, 10.743], [6.207, 2.647, 0.563]], "Ti": [[2.782, 8.45, 10.201], [4.45, 7.598, 1.736], [8.439, 3.312, 6.644], [5.588, 9.565, 3.7], [2.804, 9.428, 4.239], [2.82, 0.074, 8.83], [4.864, 10.239, 6.453], [2.654, 0.459, 5.384], [3.399, 3.873, 4.637], [11.339, 1.941, 0.158], [4.045, 4.767, 1.852]]}}, "structure_relaxed_by_dft": {"cubic_cell_side_angstrom": 11.396, "positions_angstrom": {"Bi": [[10.533, 1.296, 4.112], [3.566, 7.348, 7.01], [0.725, 6.564, 3.742], [6.394, 9.433, 9.435], [0.486, 9.668, 6.471], [4.848, 5.753, 10.338], [1.005, 10.363, 1.31], [4.553, 11.033, 1.117], [9.915, 9.409, 9.586], [6.635, 2.286, 3.966], [8.669, 6.659, 7.386], [8.325, 11.244, 6.221], [6.4, 1.835, 8.464], [11.237, 1.303, 7.856], [2.177, 3.558, 9.281], [7.907, 11.237, 0.825], [0.24, 4.451, 6.172], [0.918, 5.915, 0.566], [8.989, 3.647, 10.199], [8.15, 6.937, 2.2]], "O": [[6.85, 3.374, 10.573], [8.622, 5.978, 9.417], [4.736, 9.013, 4.682], [0.168, 5.973, 10.015], [2.839, 10.126, 5.909], [2.163, 5.259, 5.056], [2.49, 11.179, 3.559], [0.734, 1.563, 1.768], [10.166, 9.784, 4.878], [4.688, 3.187, 0.689], [6.627, 10.994, 7.714], [9.358, 1.792, 0.2], [4.224, 0.195, 7.938], [5.244, 6.082, 7.069], [10.204, 10.427, 7.736], [3.546, 7.06, 9.119], [1.5, 2.677, 7.47], [6.198, 1.079, 0.163], [7.151, 1.731, 6.375], [8.653, 7.926, 0.241], [8.213, 9.243, 3.114], [10.496, 10.344, 2.275], [4.494, 3.759, 5.91], [4.871, 8.944, 7.473], [10.31, 7.781, 2.928], [10.921, 6.369, 5.414], [6.695, 3.986, 7.503], [0.14, 3.79, 0.843], [11.168, 3.352, 3.514], [6.501, 7.226, 10.278], [8.535, 2.295, 8.535], [6.117, 7.841, 2.698], [5.26, 5.765, 1.227], [1.365, 11.082, 8.282], [4.482, 0.559, 5.365], [2.184, 3.876, 2.535], [3.978, 7.644, 0.021], [1.556, 8.45, 4.233], [9.927, 2.203, 6.007], [2.803, 1.626, 10.026], [6.744, 10.084, 5.385], [4.29, 3.995, 8.517], [1.36, 8.159, 8.861], [8.038, 5.515, 0.461], [3.705, 9.208, 2.231], [4.614, 3.985, 3.314], [8.193, 8.57, 8.571], [7.111, 2.822, 1.897], [2.791, 5.085, 0.063], [0.006, 2.549, 9.871], [6.14, 9.873, 0.409], [5.901, 11.054, 2.829], [0.019, 11.3, 11.076], [3.247, 10.106, 10.371], [7.898, 3.831, 4.874], [2.302, 2.344, 4.752], [8.231, 10.685, 10.179], [1.257, 5.7, 7.691], [8.375, 0.927, 3.991], [0.679, 0.351, 5.804], [10.545, 7.443, 7.993], [1.314, 8.37, 0.206], [9.548, 4.61, 7.248], [3.193, 6.409, 2.547]], "Si": [[0.496, 6.777, 8.638], [0.763, 3.156, 2.237], [5.155, 4.462, 7.204], [9.849, 9.291, 3.369], [7.977, 6.701, 10.737], [6.243, 2.706, 0.547]], "Ti": [[2.647, 8.383, 10.315], [4.443, 7.419, 1.818], [8.394, 3.29, 6.496], [6.309, 9.512, 3.672], [3.051, 9.461, 4.061], [2.892, 0.1, 9.116], [5.042, 10.514, 6.494], [2.655, 0.604, 5.193], [3.238, 3.873, 4.553], [11.132, 1.708, 0.05], [3.916, 4.547, 1.723]]}}, "run_times": ["r²SCAN response to a field in our DFT code, 8 runs (96 to 104 atoms): 32 to 43 s each on one H100.", "r²SCAN+rVV10 relaxation in our DFT code, 4 runs (96 to 104 atoms): 54 to 683 s each on 8 vCPUs (AMD EPYC, Intel Xeon).", "r²SCAN+rVV10 force constants in our DFT code, along moves proposed by the learned potential PET-MAD-S 1.6, 4 runs (96 to 104 atoms): 415 to 1,016 s each on 8 vCPUs (Intel Xeon)."]}